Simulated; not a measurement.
{"formula": "Sr2LuTaO6", "space_group": "P2_1/c", "property": "spin–orbit splittings at the band edges", "method": {"name": "r²SCAN with spin–orbit coupling", "program": "dft", "known_error": "In our tests on 11 semiconductors with no atom heavier than tellurium, r²SCAN's split-off energies were typically 5% under the measured ones (in Carrier and Wei, arXiv:cond-mat/0403409), while its gaps are usually too narrow, and its spin splittings have had only one test against measurement (Sakano et al., arXiv:1205.3005)."}, "notes": ["The bands, and so the gap, were made self-consistent with spin–orbit coupling, with no atom moved.", "The crystal has an inversion, which with time reversal keeps every level twofold, so no band's spins are split.", "r²SCAN puts lutetium's filled 4f level too high, so it may form the valence top here or mix into it, where a real crystal's doesn't.", "The remaining notes are on the crystal's structure and ground state.", "In a wide-gap oxide of Ti, V, Nb, Ta, Mo or W, the gap in r²SCAN is typically 0 to 15% below the measured edge of absorption, by our tests.", "With spin–orbit coupling a gap in r²SCAN is usually too narrow, so it needn't be nearer the real one than the gap without."], "caution": "Some of these results are doubtful; see the notes after them.", "structure": {"cell": {"a": 5.776, "b": 5.824, "c": 10.007, "beta": 125.11}, "sites": [["Sr", "4e", 0.2567, 0.0317, 0.7499], ["Lu", "2a", 0, 0, 0], ["Ta", "2d", 0.5, 0, 0.5], ["O", "4e", 0.1886, 0.0189, 0.2627], ["O", "4e", 0.2652, 0.7027, 0.038], ["O", "4e", 0.3396, 0.2262, 0.0403]], "relaxed_in": "r²SCAN", "starting_structure": "a guess, made by putting other elements into another crystal's structure, and relaxing or resizing it with learned potentials"}, "values": {"r²SCAN_gap_without_the_coupling_eV": 4.22, "r²SCAN_gap_with_the_coupling_eV": 3.99, "valence_top_at": "Γ", "conduction_bottom_at": "Γ", "valence_spin_splitting_meV": 0, "valence_spin_splitting_coefficient_α_eV_Å": 0, "conduction_spin_splitting_meV": 0, "conduction_spin_splitting_coefficient_α_eV_Å": 0}, "ground_state": {"method": "r²SCAN", "program": "dft", "energy_above_hull_meV_per_atom": 0, "magnetic_order": "none"}, "notes_on_the_results": {"notes": ["Without the coupling, the conduction edge at Γ has three levels within 173 meV. With it, the second pair of levels there lies 79 meV higher than the first, and the third 293 meV higher. The closest fit to one threefold level has a split-off energy of 220 meV, with the reverse of the coupling's sign in p orbitals. That doesn't count as a value, since without the coupling another level lies only 186 meV beyond them, and may be among those pairs.", "Without the coupling, the valence edge isn't a threefold level that lies clear of the other bands, so it gets no split-off energy.", "The remaining notes are on the crystal's structure and ground state.", "Learned potentials relaxed some other structures of this formula and put them higher, and DFT didn't calculate them, so one may still be lower."]}, "run_times": {"this_property": ["r²SCAN+SOC single point with band energies (20 atoms, 36 k-points, with a search for the band edges over many further k-points): 20 s on 16 vCPUs (Intel Xeon)."]}}